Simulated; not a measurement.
{"formula": "Pd6Sn2Se", "space_group": "P-62m", "property": "orbital make-up of the electronic states", "method": {"name": "r²SCAN, with Löwdin's projections of the states", "program": "our DFT code", "known_error": "In our tests on 61 crystals, our DFT code and VASP agreed within 0.05 eV on a centre and 1 point on a share nine times in ten, but another choice of orbitals often changes a share by 10 to 60% of itself, and typically moves a centre by 0.1 eV, or by 0.3 for an early metal's d and 0.7 for a metal's p."}, "notes": ["Our DFT code projects the states on free atoms' orbitals, made orthogonal by Löwdin's method, and our own script averages over energy, so counts and shares are approximate.", "A shell's centre is the mean energy of the middle 80% of its filled states, over all its element's atoms, and its marks are the means around their 10% and 90% points. Its count includes its share of the bonds, so a formally empty shell has one too.", "Energies are from the Fermi level, and states are counted down to −12 eV, or −17 for Sn 5s, Sn 5p and Se 4p. A shell may have gaps between its marks, so its centre is a mean and needn't be a level. Weight in a distant band can pull a mark far out, and the centre too.", "Densities of states are of both spins, and are converged to about 5%, except beside narrow peaks and in dips. Those at the Fermi level are averaged over about 0.1 eV, so beside a steep edge they take in its tail.", "The rest of the states lies in shells that aren't named, such as most elements' outer s, or in no orbital, as between the atoms. Most metals' empty p shells aren't projected on, so their neighbours' counts and shares take in part of that weight.", "These states are calculated without spin–orbit coupling, which would split Se 4p and Sn 5p."], "structure": {"cell": {"a": 7.318, "c": 3.241}, "sites": [["Pd", "3f", 0.2822, 0, 0], ["Pd", "3g", 0.6206, 0, 0.5], ["Sn", "2c", "1/3", "2/3", 0], ["Se", "1b", 0, 0, 0.5]], "relaxed_in": "r²SCAN", "starting_structure": "a calculated one from the Alexandria database"}, "values": {"filled_shells": {"Pd 4d": {"electrons_per_atom": 9.3, "centre_eV": -3.12, "lower_mark_eV": -5.1, "upper_mark_eV": -1.6}, "Sn 5s": {"electrons_per_atom": 1.4, "centre_eV": -8.3, "lower_mark_eV": -10.1, "upper_mark_eV": -2.2}, "Sn 5p": {"electrons_per_atom": 2.6, "centre_eV": -4.14, "lower_mark_eV": -6.7, "upper_mark_eV": -1.0}, "Se 4p": {"electrons_per_atom": 4.3, "centre_eV": -5.28, "lower_mark_eV": -7.0, "upper_mark_eV": -1.1}}, "states_at_the_fermi_level_per_eV_per_atom": 0.28, "mean_states_per_eV_per_atom_in_ranges_from_the_fermi_level": {"−1.5 to 0 eV": 0.42, "−0.3 to 0 eV": 0.29, "0 to 0.3 eV": 0.33, "0 to 1.5 eV": 0.37}, "shares_at_the_fermi_level_percent": {"Pd 4d": 46, "Sn 5p": 23, "Se 4p": 14, "Sn 5s": 4, "the rest": 13}, "states_at_the_fermi_level_per_eV_per_atom_of_its_element": {"Pd 4d": 0.19, "Sn 5s": 0.052, "Sn 5p": 0.29, "Se 4p": 0.35}}, "ground_state": {"method": "r²SCAN", "program": "our DFT code", "energy_above_hull_meV_per_atom": 71, "magnetic_order": "none"}, "notes_on_the_results": {"notes": ["Within 1.5 eV of the Fermi level the density of states, per eV and atom and averaged over about 0.1 eV, is highest (0.96) at the lower end of that range. Within 1.5 eV of the Fermi level it is lowest (0.15) at +1.20 eV."]}, "run_times": {"this_property": ["Our DFT code, r²SCAN single point with density of states (9 atoms, 396 k-points, 2,420-point k-mesh for the density of states): 37 s on 16 vCPUs (Intel Xeon)."]}}